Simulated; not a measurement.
{"formula": "SbO2", "space_group": "Pna2_1", "property": "relaxed structure and ground state", "method": {"name": "r²SCAN+D4", "program": "dft", "in_general": "The crystal is relaxed with density functional theory in a plane-wave PAW code, using r²SCAN+D4, with spin. That is r²SCAN, a meta-GGA functional, with the D4 correction for dispersion forces. DFT starts from a learned potential's guess (PET-MAD or PET-OMat) where that lies near the starting structure, and from the starting structure too where the guess goes far. A few collinear magnetic orders are tried wherever a moment survives, and the relaxation keeps the starting symmetry unless such an order lowers it. All this is at 0 K, for perfectly ordered crystals, without zero-point energy, spin–orbit coupling or a Hubbard U. D4 adds an attraction between pairs of atoms, whose strength goes by their elements, their numbers of neighbours and their estimated charges, and a term for triples. For many elements the pairs' strength can change abruptly with the number of neighbours, which put steps of up to 40 meV per atom in the energies of their measured crystals as we scaled the cells. Such steps turned up with Be, Na, Mg, K, Ca, Cr, Mn, Fe, Co, Ni, Rb, Sr, Tc, Ru, Pd, In, Sn, Cs, Ba, Eu, Re, Os, Tl and Pb, though seldom with some of them. Smaller ones, of up to about 7 meV per atom, also turned up with some of the other elements, most often Mo and W.", "caveats": ["This is the usual orthorhombic Sb₂O₄. An early report has it as cubic."]}, "values": {"volume_Å3_per_atom": 12.89, "density_g_per_cm3": 6.6, "formation_energy_eV_per_atom": -1.549, "band_gap_eV": 2.67, "least_direct_gap_eV": 2.7, "magnetic_order": "none"}, "structure": {"cell": {"a": 5.438, "b": 4.819, "c": 11.809}, "sites": [["Sb", "4a", 0.0244, 0.0355, 0], ["Sb", "4a", 0.1291, 0.5012, 0.2483], ["O", "4a", 0.0762, 0.8038, 0.8052], ["O", "4a", 0.1484, 0.666, 0.4064], ["O", "4a", 0.1575, 0.3009, 0.692], ["O", "4a", 0.1818, 0.3405, 0.094]], "relaxed_in": "r²SCAN+D4", "starting_structure": "a measured one from the Crystallography Open Database", "before_relaxation": {"space_group": "Pna2_1", "cell": {"a": 5.434, "b": 4.809, "c": 11.779}, "sites": [["Sb", "4a", 0.0225, 0.0358, 0], ["Sb", "4a", 0.1273, 0.5008, 0.2483], ["O", "4a", 0.0822, 0.7979, 0.8052], ["O", "4a", 0.1482, 0.668, 0.4076], ["O", "4a", 0.1512, 0.2946, 0.6912], ["O", "4a", 0.1825, 0.3428, 0.0952]]}}, "measured": ["Measured at an unlisted temperature: a = 5.434 Å, b = 4.809 Å and c = 11.779 Å (Amador et al., Inorganic Chemistry, 1988; COD 9012516). The relaxed volume is 0.5% larger. In the measured cell, the relaxed fractional coordinates put every atom within 0.05 Å of its measured place."], "notes_on_the_results": {"notes": ["Relaxed SbO₂: space group Pna2_1, 24 atoms in the primitive cell, 12.89 Å³ per atom, 6.60 g/cm³", "Neighbours: Sb1 has 5 O (4 at 2.03 to 2.25 and 1 at 2.57 Å) [1 more O at 2.96 Å]. Sb2 has 6 O at 1.94 to 2.03 Å [SbO₆ octahedron, angles 80 to 99°]. O1 has 3 Sb (1 at 1.96, 1 at 1.98 and 1 at 2.57 Å, the nearest two 135° apart). O2 has 3 Sb (1 at 2.03, 1 at 2.04 and 1 at 2.19 Å). O3 has 2 Sb at 1.94 and 1.97 Å (136° apart). O4 has 3 Sb (1 at 2.00, 1 at 2.03 and 1 at 2.25 Å). The shortest Sb–Sb distance is 3.42 Å.", "Formation energy: −1.549 eV per atom, from rhombohedral Sb (space group R-3m) and O₂ molecules.", "Magnetism: no moments survive from a start with parallel spins.", "Band gap (r²SCAN+D4): 2.67 eV, indirect, from Γ to a point near k = (0, 0, 0.33). At their nearest, the two edges' k-points lie 0.18 Å⁻¹ apart. The least direct gap is 2.70 eV, at a point near k = (0, 0, 0.22). Here k is in the reciprocal axes of the conventional cell."]}, "run_times": {"this_calculation": ["r²SCAN+D4 single point, 2 runs (24 atoms): 22 s (32 k-points, spin-polarised) and 26 s (120 k-points) on 4 vCPUs (AMD EPYC).", "r²SCAN+D4 relaxation (24 atoms, 32 k-points, 7 steps): 12 s on 16 vCPUs (AMD EPYC).", "r²SCAN+D4 single point with band energies (24 atoms, 32 k-points, bands at 70 k-points): 21 s on 16 vCPUs (AMD EPYC).", "r²SCAN+D4 single point with band energies (24 atoms, 32 k-points, bands at 13 k-points): 16 s on 4 vCPUs (AMD EPYC).", "Together these used 13 vCPU-minutes."]}}